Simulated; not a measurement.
{"formula": "Ca3BiN", "space_group": "Pm-3m", "property": "point defect", "of": {"defect": "O on N's site"}, "method": {"name": "HSE06 supercell at one k-point, with the atoms held where r²SCAN left them after a search in PBEsol, and corrected for its size", "program": "VASP 6.6.1, with our DFT code for the band gap and the permittivities, and pydefect 0.10.1 for the correction", "known_error": "Twenty donors' levels were 0.13 eV from measured ones on average, but the eight deeper than 0.1 eV were 0.3 off and the worst 1.2."}, "notes": ["Charges from +1 to −1 were calculated, in a supercell of 50 atoms whose images lie 10.9 Å apart. There, at one mean-value k-point, away from Γ, VASP relaxed nine defect structures with PBEsol, and then, with r²SCAN, the best at each charge that the defect held. A relaxation stops, often at its first step in the second functional, once it is predicted to gain under 4 meV more in the first or 8 meV in the second, and that gain is counted. One that runs out of steps may have up to 50 meV left. The size correction (after Kumagai and Oba) uses a static permittivity of 24.", "Only the nearest neighbours are listed, so longer bonds may be left out.", "A shallow level's depth isn't the hybrid's own, since the model takes its mass and permittivity from the study in r²SCAN.", "The remaining notes are on the crystal's structure and ground state.", "The ground state's two gaps alone don't show whether spin–orbit coupling has inverted the bands.", "Without spin–orbit coupling, the gap in r²SCAN of a compound of Pb, Bi or Po can be far wider than the real one, as it is in PbTe and Bi₂Te₃.", "With spin–orbit coupling a gap in r²SCAN is usually too narrow, unless the bands are inverted, so it needn't be nearer the real one than the gap without."], "caution": "Some of these results are doubtful; see the notes after them.", "structure": {"cell": {"a": 4.885}, "sites": [["Ca", "3c", 0, 0.5, 0.5], ["Bi", "1a", 0, 0, 0], ["N", "1b", 0.5, 0.5, 0.5]], "relaxed_in": "r²SCAN", "starting_structure": "a measured one from the Crystallography Open Database"}, "values": {"host_band_gap_eV": 1.05, "stable_charges": [1, 0], "transition_levels": [{"charges": "+1/0", "above_valence_band_eV": 1.05, "below_conduction_band_eV": 0.0, "kind": "shallow donor"}]}, "ground_state": {"method": "r²SCAN", "program": "our DFT code", "energy_above_hull_meV_per_atom": 0, "magnetic_order": "none"}, "notes_on_the_results": {"notes": ["VASP then ran HSE06 on two of the defect's structures and on the perfect cell, with the atoms held. Those are the states that were stable in r²SCAN or might become so, and the hybrid hasn't tested any other charge. The valence-band top is the perfect cell's highest level, moved by r²SCAN's step from its k-point to the true top, and the gap of 1.1 eV is HSE06's by our DFT code. These values leave out spin–orbit coupling, which narrows the ground state's gap by 0.34 eV.", "As the Fermi level rises through the gap, the defect's charge goes from +1 to 0. (+1/0) is shallow: no deeper state of its electron was found, and a hydrogen-like model with a calculated band mass of 0.32 free-electron masses binds it by under 0.01 eV. No negative state was found to be stable in the gap.", "Counting from the valence-band top, the study from r²SCAN's energies, in the same gap, has (+1/0) shallow, under 0.01 eV from the conduction-band bottom by a hydrogen-like model.", "At a charge of +1, it has 6 Ca at 2.47 to 2.51 Å, where N had 6 Ca at 2.44 Å.", "In HSE06 some of the charge is in a band at a charge of 0, so that state is left out.", "At a charge of −1 the extra electrons spread widely from each of the search's usual starting structures that settled in PBEsol, whose conduction band lies too low. So three distorted starting structures were relaxed again at a k-point where that band lies 0.39 eV higher. None gave a settled structure with those electrons localised in the gap. A DX centre isn't ruled out.", "These further numbers aren't settled. A state at a charge of 0 isn't counted, since some of the charge is in a band. If it is counted, then by HSE06's own states, at +1 and 0, (+1/0) lies 0.36 eV inside the conduction band. The energy of so spread an electron depends on the cell. At its one k-point, the perfect crystal's lowest empty level lies 0.57 eV above the conduction-band bottom, and the electron gains up to 0.11 eV by exchange with itself."]}, "run_times": {"this_property": ["Our DFT code, HSE06 single point (5 atoms, 128 k-points): 8 s on 16 vCPUs (AMD EPYC).", "Our DFT code, r²SCAN single point with band energies (5 atoms, 256 k-points, bands at 4 k-points): 8 s on 4 vCPUs (Intel Xeon).", "Our DFT code, r²SCAN DFPT Γ-point phonons, permittivity and Born charges with their ground state (5 atoms, 500 k-points, 2,916-point k-mesh for the density and further k-points of its own for the field's response): 59 s on 4 vCPUs (AMD EPYC 9R45).", "pydefect, finite-size charge corrections, 9 runs: 2 s each on 4 vCPUs, summing to 18 s.", "Its runs, timed or not, include those on the perfect crystal, and the semilocal search for the defect's structures."]}}